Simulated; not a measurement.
{"formula": "Hf4ZnC2S", "space_group": "P-6m2", "property": "Bader charges", "method": {"name": "r²SCAN, with Bader's analysis of the density", "program": "our DFT code", "known_error": "In our tests on over 100 crystals, our DFT code's and VASP's mean charges of an element differed by 0.01 e in the median, and by about 0.3 e at most, in perchlorates, where our DFT code's match a calculation with all the electrons."}, "notes": ["Sites are numbered by element in the order of the structure's list, and are given only where an element's atoms differ by 0.05 e or more.", "A Bader charge is not an oxidation state: in a salt it's usually smaller, and in an alloy it also counts how the atoms share the space.", "Our own script averages the atoms' charges, and gives any maximum of the density on a bond between two like atoms of a non-metal or metalloid to those atoms.", "Electrons between the atoms, as in an electride, count as an atom's unless the density has a maximum there.", "The values leave out spin–orbit coupling."], "structure": {"cell": {"a": 3.322, "c": 13.066}, "sites": [["Hf", "2g", 0, 0, 0.3608], ["Hf", "2h", "1/3", "2/3", 0.1728], ["Zn", "1a", 0, 0, 0], ["C", "2i", "2/3", "1/3", 0.2672], ["S", "1d", "1/3", "2/3", 0.5]], "relaxed_in": "r²SCAN", "starting_structure": "a calculated one from the Open Quantum Materials Database"}, "values": {"mean_charges_e": {"Hf": 1.75, "Zn": -1.04, "C": -2.28, "S": -1.42}, "charges_of_unlike_sites_e": {"Hf1": 1.86, "Hf2": 1.65}, "mean_basin_volumes_Å3": {"Hf": 13.2, "Zn": 23.8, "C": 14.1, "S": 20.0}}, "ground_state": {"method": "r²SCAN", "program": "our DFT code", "energy_above_hull_meV_per_atom": 51, "magnetic_order": "none"}, "run_times": {"this_property": ["Our DFT code, r²SCAN single point with Bader charges (8 atoms, 900 k-points): 41 s on 4 vCPUs (AMD EPYC)."]}}